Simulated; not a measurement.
{"formula": "U2CoC2H", "space_group": "Immm", "property": "orbital make-up of the electronic states", "method": {"name": "r²SCAN, with Löwdin's projections of the states", "program": "our DFT code", "known_error": "In our tests on 61 crystals, our DFT code and VASP agreed within 0.05 eV on a centre and 1 point on a share nine times in ten, but another choice of orbitals often changes a share by 10 to 60% of itself, and typically moves a centre by 0.1 eV, or by 0.3 for an early metal's d and 0.7 for a metal's p."}, "notes": ["Our DFT code projects the states on free atoms' orbitals, made orthogonal by Löwdin's method, and our own script averages over energy, so counts and shares are approximate.", "A shell's centre is the mean energy of the middle 80% of its filled states, over all its element's atoms, and its marks are the means around their 10% and 90% points. Its count includes its share of the bonds, so a formally empty shell has one too.", "Energies are from the Fermi level, and states are counted down to −12 eV, or −17 for U 6d and C 2p. A shell may have gaps between its marks, so its centre is a mean and needn't be a level. Weight in a distant band can pull a mark far out, and the centre too.", "In reality the 5f states of U are much changed by spin–orbit coupling and by correlation, which are left out, so their figures are only a rough guide.", "Densities of states are of both spins, and are converged to about 5%, except beside narrow peaks and in dips. Those at the Fermi level are averaged over about 0.1 eV, so beside a steep edge they take in its tail.", "The rest of the states lies in shells that aren't named, such as most elements' outer s, or in no orbital, as between the atoms. Most metals' empty p shells aren't projected on, so their neighbours' counts and shares take in part of that weight.", "The d shell of U is wide enough to take in part of the neighbours' states, so its weight in the filled states and at the Fermi level can be too high.", "The remaining notes are on the crystal's structure and ground state.", "A partly filled 5f shell has several states in r²SCAN, and a calculation can end in one that is up to 0.1 eV per atom above the lowest, with another gap and another ranking of the magnetic orders. In our tests, r²SCAN's volumes for metals with moments on uranium ran from 4% too small to 7% too large.", "DFT can miss strong correlation in the 5f bands of uranium, so the real states at the Fermi level may be quite different.", "r²SCAN can give a metal moments that are too large, or that the real one lacks, and can choose the wrong order."], "caution": "The crystal's structure or ground state is in some doubt; see the notes after the results.", "values": {"filled_shells": {"U 6d": {"electrons_per_atom": 2.7, "centre_eV": null, "lower_mark_eV": null, "upper_mark_eV": -0.9}, "U 5f": {"electrons_per_atom": 2.7, "centre_eV": -0.95, "lower_mark_eV": -3.4, "upper_mark_eV": -0.1}, "Co 3d": {"electrons_per_atom": 7.7, "centre_eV": -2.4, "lower_mark_eV": -4.3, "upper_mark_eV": -0.8}, "C 2p": {"electrons_per_atom": 3.0, "centre_eV": -2.66, "lower_mark_eV": -4.4, "upper_mark_eV": -1.1}, "H 1s": {"electrons_per_atom": 1.0, "centre_eV": -6.43, "lower_mark_eV": -7.6, "upper_mark_eV": -2.8}}, "states_at_the_fermi_level_per_eV_per_atom": 0.79, "mean_states_per_eV_per_atom_in_ranges_from_the_fermi_level": {"−1.5 to 0 eV": 0.9, "−0.3 to 0 eV": 0.96, "0 to 0.3 eV": 0.62, "0 to 1.5 eV": 1.45}, "shares_at_the_fermi_level_percent": {"U 5f": 74, "U 6d": 11, "Co 3d": 8, "C 2p": 3, "the rest": 3}, "states_at_the_fermi_level_per_eV_per_atom_of_its_element": {"U 6d": 0.26, "U 5f": 1.76, "Co 3d": 0.38, "C 2p": 0.076, "H 1s": 0.022}}, "structure": {"cell": {"a": 3.517, "b": 3.587, "c": 11.907}, "sites": [["U", "4i", 0, 0, 0.3562], ["Co", "2a", 0, 0, 0], ["C", "4i", 0, 0, 0.1649], ["H", "2d", 0.5, 0, 0.5]], "relaxed_in": "r²SCAN", "starting_structure": "a calculated one, made by putting other elements into a structure from the Materials Project or the Crystallography Open Database and relaxing it with the learned potential PET-OMat"}, "ground_state": {"method": "r²SCAN", "program": "our DFT code", "energy_above_hull_meV_per_atom": 0, "magnetic_order": "ferrimagnetic"}, "notes_on_the_results": {"notes": ["Part of U 6d lies far down, among the s bands, which pull its lower mark down to −9.7 eV, and can pull its centre too, which comes out at −3.71 eV, so neither is given as a value.", "Within 1.5 eV of the Fermi level the density of states, per eV and atom and averaged over about 0.1 eV, is highest (2.95) at +1.30 eV. Within 1.5 eV of the Fermi level it is lowest (0.59) at +0.15 eV.", "The remaining notes are on the crystal's structure and ground state.", "The ground state's moments on uranium are the spins alone, without the orbital moments that spin–orbit coupling brings. The real moments on uranium, and their order, may be quite different, and in many such metals they vanish.", "Spin–orbit coupling takes the ground state's density of states at the Fermi level from 0.79 to 0.97 per eV per atom. So large a change may come from a sharp peak, and is then unreliable."]}, "run_times": {"this_property": ["Our DFT code, r²SCAN single point with density of states, 2 runs (6 atoms, 19×19×19 k-mesh for the density of states, spin-polarised): 56 s (16×16×16 k-mesh) and 1.8 min (11×11×11 k-mesh) on 16 vCPUs."]}}